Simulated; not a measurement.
{"material": "Zr(0001) on Hf-ended HfB₂(0001) (aluminium diboride structure)", "family": "metal films on borides", "design": {"metal": "Zr(0001)", "substrate": "HfB2(0001):Hf"}, "interface": "Zr(0001) on Hf-ended HfB₂(0001) (aluminium diboride structure)", "metal_structure": "hcp", "model": "A clean film on a clean face, at 0 K. It is strained to a common cell with at least six of its atoms to a layer, and never to a smaller one or a multiple of that, even where the two lattices match, so it usually meets the face at many different sites. The work of adhesion is the work to part them, or twice the metal's surface energy if that is less. The contact angle follows from it by the Young–Dupré equation.", "method": "r²SCAN+rVV10 with PAW at 450 eV, in the DFT code. The learned potential PET-MAD searched for the face's reconstruction and the film's placing, and DFT relaxed the lowest that it found, with the ceramic's lower half held and the film's outer layers rigid. There is no dipole correction. Each material's crystal and surface energy, and an insulator's band edges, were calculated once beforehand, and aren't among this design's timed runs.", "check_against_measurements": {"summary": "The work of adhesion was compared with published wetting, mostly read at second hand (Samsonov 1973, Passerone 2006 and 2007, and others). Nearly all is of liquid drops, whose works were divided by 0.78, the median ratio of the liquids' measured tensions to the calculated surface energies. On 18 pairs, changes were 1.21 J/m² off, against 1.36 for predicting none. All 18 were calculated to wet fully, though 13 were measured at over 90°, perhaps on oxidised faces. Each value is then twice the metal's surface energy, whatever the substrate. With one disputed pair, Cu on TiB₂, the method is no better than predicting no change. The height is unchecked. Those pairs are all on TiB₂, ZrB₂ and HfB₂, so the other borides are unchecked, as are films of Sb, Bi and compounds.", "properties": {"work of adhesion": {"bar": "missed, with an error in a change of 1.21 J/m² where at most 0.45 was allowed, and 55% of signs right where 80% were needed", "least_change_taken_as_resolved": "1.3 J/m²"}}}, "known_limit": "The work to part is the strained film's, while the metal's surface energy is the unstrained one. The contact angle, the cap on the work of adhesion and any interface energy therefore mix the two, and may be biased where the strain changes the film's area by over 5%, as it does in this cell. The size of that bias wasn't calculated.", "work_of_adhesion_J_per_m2": 3.9, "work_to_part_J_per_m2": 4.07, "work_to_part_before_sides_relax_J_per_m2": 4.14, "work_to_part_by_PET_MAD_J_per_m2": 4.0, "given_back_as_sides_relax_J_per_m2": {"film": 0.06, "ceramic": 0.01}, "contact_angle_degrees": 0, "metal_surface_energy_J_per_m2": 1.95, "ceramic_surface_energy_mean_of_both_faces_J_per_m2": 4.41, "first_layer_above_highest_ceramic_atom_angstrom": 2.75, "first_layer_to_nearest_ceramic_atom": {"Zr–Hf": {"least_angstrom": 2.92, "mean_angstrom": 3.04, "film_atoms": 7, "film_atoms_near_the_least": 7, "near_means_within_angstrom": 0.35}, "Zr–B": {"least_angstrom": 4.39, "mean_angstrom": 4.53, "film_atoms": 7, "film_atoms_near_the_least": 7, "near_means_within_angstrom": 0.35}}, "in_the_top_angstrom_of_a_cell_of_the_bare_face": "1 Hf", "area_angstrom2": 59.5, "film_principal_strains": [-0.0313, -0.0313], "angle_as_laid_between_film_shortest_in_plane_bond_and_face_shortest_repeat_degrees": 21.8, "k_mesh": [4, 4, 1], "structure_relaxed_by_PET_MAD": {"cell_angstrom": [[-7.831, 2.713, 0.0], [-6.265, -5.425, 0.0], [0.0, 0.0, 30.234]], "elements": ["Hf", "Hf", "Hf", "Hf", "Hf", "Hf", "Hf", "B", "B", "B", "B", "B", "B", "B", "B", "B", "B", "B", "B", "B", "B", "Hf", "Hf", "Hf", "Hf", "Hf", "Hf", "Hf", "B", "B", "B", "B", "B", "B", "B", "B", "B", "B", "B", "B", "B", "B", "Hf", "Hf", "Hf", "Hf", "Hf", "Hf", "Hf", "B", "B", "B", "B", "B", "B", "B", "B", "B", "B", "B", "B", "B", "B", "Zr", "Zr", "Zr", "Zr", "Zr", "Zr", "Zr", "Zr", "Zr", "Zr", "Zr", "Zr", "Zr", "Zr", "Zr", "Zr", "Zr", "Zr", "Zr", "Zr", "Zr", "Zr", "Zr", "Zr", "Zr", "Zr", "Zr", "Zr"], "positions_angstrom": [[-10.957, -2.677, 14.07], [-9.356, 0.011, 14.086], [-7.808, -2.749, 14.067], [-6.275, 0.01, 14.07], [-4.688, -2.701, 14.103], [-3.172, -0.018, 14.068], [-7.834, 2.716, 14.089], [-4.702, 0.912, 12.358], [-9.389, -1.806, 12.361], [-7.834, -4.526, 12.359], [-6.26, -1.809, 12.358], [-12.528, -1.801, 12.363], [-3.13, -1.81, 12.361], [-7.828, 0.909, 12.354], [-9.399, -3.617, 12.361], [-7.828, -0.908, 12.357], [-6.259, -3.62, 12.36], [-4.703, -0.904, 12.354], [-10.956, -0.896, 12.364], [-1.566, -0.903, 12.36], [-6.264, 1.816, 12.36], [-10.962, -2.709, 10.627], [-9.396, 0.002, 10.622], [-7.83, -2.712, 10.625], [-6.265, 0.002, 10.62], [-4.698, -2.711, 10.619], [-3.133, 0.001, 10.623], [0.0, 0.002, 10.62], [-4.698, 0.904, 8.891], [-9.397, -1.808, 8.891], [-7.831, -4.521, 8.891], [-6.265, -1.808, 8.891], [-12.529, -1.808, 8.891], [-3.132, -1.808, 8.891], [-7.831, 0.904, 8.891], [-9.397, -3.617, 8.891], [-7.831, -0.904, 8.891], [-6.265, -3.617, 8.891], [-4.698, -0.904, 8.891], [-10.963, -0.904, 8.891], [-1.566, -0.904, 8.891], [-6.265, 1.808, 8.891], [-10.963, -2.713, 7.114], [-9.397, -0.0, 7.114], [-7.831, -2.713, 7.114], [-6.265, -0.0, 7.114], [-4.698, -2.713, 7.114], [-3.132, -0.0, 7.114], [0.0, 0.0, 7.114], [-4.698, 0.905, 5.5], [-9.396, -1.808, 5.5], [-7.83, -4.521, 5.5], [-6.264, -1.808, 5.5], [-12.529, -1.808, 5.5], [-3.132, -1.808, 5.5], [-7.83, 0.905, 5.5], [-9.398, -3.617, 5.5], [-7.832, -0.905, 5.5], [-6.265, -3.617, 5.5], [-4.699, -0.905, 5.5], [-10.964, -0.905, 5.5], [-1.567, -0.905, 5.5], [-6.265, 1.808, 5.5], [-10.656, -0.102, 16.843], [-5.613, -3.967, 16.822], [-8.133, -1.886, 16.912], [-2.093, 0.346, 16.849], [-10.968, -3.313, 16.982], [-5.092, -0.905, 16.777], [-7.643, 1.041, 16.76], [-9.405, 1.303, 19.486], [-4.512, -2.562, 19.54], [-6.921, -0.582, 19.494], [-7.412, -3.68, 19.506], [-9.886, -1.774, 19.508], [-4.006, 0.509, 19.512], [-12.8, -2.943, 19.495], [-10.526, -0.099, 22.165], [-5.603, -3.974, 22.165], [-8.065, -2.036, 22.165], [-2.247, 0.289, 22.165], [-10.973, -3.199, 22.165], [-5.156, -0.874, 22.165], [-7.617, 1.064, 22.165], [-9.407, 1.322, 24.734], [-4.485, -2.553, 24.734], [-6.946, -0.615, 24.734], [-7.393, -3.716, 24.734], [-9.854, -1.778, 24.734], [-4.037, 0.547, 24.734], [-12.763, -2.941, 24.734]]}, "structure_relaxed_by_DFT": {"cell_angstrom": [[-7.831, 2.713, 0.0], [-6.265, -5.425, 0.0], [0.0, 0.0, 30.234]], "elements": ["Hf", "Hf", "Hf", "Hf", "Hf", "Hf", "Hf", "B", "B", "B", "B", "B", "B", "B", "B", "B", "B", "B", "B", "B", "B", "Hf", "Hf", "Hf", "Hf", "Hf", "Hf", "Hf", "B", "B", "B", "B", "B", "B", "B", "B", "B", "B", "B", "B", "B", "B", "Hf", "Hf", "Hf", "Hf", "Hf", "Hf", "Hf", "B", "B", "B", "B", "B", "B", "B", "B", "B", "B", "B", "B", "B", "B", "Zr", "Zr", "Zr", "Zr", "Zr", "Zr", "Zr", "Zr", "Zr", "Zr", "Zr", "Zr", "Zr", "Zr", "Zr", "Zr", "Zr", "Zr", "Zr", "Zr", "Zr", "Zr", "Zr", "Zr", "Zr", "Zr", "Zr", "Zr"], "positions_angstrom": [[-10.971, -2.702, 14.034], [-9.371, -0.001, 14.074], [-7.817, -2.747, 14.052], [-6.28, 0.001, 14.061], [-4.693, -2.709, 14.084], [-3.165, -0.02, 14.059], [-7.836, 2.709, 14.07], [-4.704, 0.901, 12.374], [-9.394, -1.815, 12.378], [-7.837, -4.529, 12.374], [-6.264, -1.815, 12.378], [-12.53, -1.808, 12.377], [-3.132, -1.813, 12.379], [-7.833, 0.902, 12.367], [-9.4, -3.623, 12.375], [-7.831, -0.913, 12.375], [-6.264, -3.622, 12.374], [-4.703, -0.909, 12.366], [-10.959, -0.905, 12.376], [-1.569, -0.909, 12.379], [-6.268, 1.807, 12.374], [-10.963, -2.713, 10.648], [-9.397, -0.003, 10.641], [-7.831, -2.716, 10.646], [-6.266, -0.002, 10.64], [-4.698, -2.715, 10.639], [-3.134, -0.003, 10.642], [-0.001, -0.001, 10.639], [-4.698, 0.904, 8.891], [-9.397, -1.808, 8.891], [-7.831, -4.521, 8.891], [-6.265, -1.808, 8.891], [-12.529, -1.808, 8.891], [-3.132, -1.808, 8.891], [-7.831, 0.904, 8.891], [-9.397, -3.617, 8.891], [-7.831, -0.904, 8.891], [-6.265, -3.617, 8.891], [-4.698, -0.904, 8.891], [-10.963, -0.904, 8.891], [-1.566, -0.904, 8.891], [-6.265, 1.808, 8.891], [-10.963, -2.713, 7.114], [-9.397, 0.0, 7.114], [-7.831, -2.713, 7.114], [-6.265, 0.0, 7.114], [-4.698, -2.713, 7.114], [-3.132, 0.0, 7.114], [0.0, 0.0, 7.114], [-4.698, 0.905, 5.5], [-9.396, -1.808, 5.5], [-7.83, -4.521, 5.5], [-6.264, -1.808, 5.5], [-12.529, -1.808, 5.5], [-3.132, -1.808, 5.5], [-7.83, 0.905, 5.5], [-9.398, -3.617, 5.5], [-7.832, -0.905, 5.5], [-6.265, -3.617, 5.5], [-4.699, -0.905, 5.5], [-10.964, -0.905, 5.5], [-1.567, -0.905, 5.5], [-6.265, 1.808, 5.5], [-10.647, -0.076, 16.845], [-5.619, -3.939, 16.817], [-8.088, -1.893, 16.871], [-2.14, 0.352, 16.851], [-10.978, -3.258, 16.905], [-5.086, -0.896, 16.742], [-7.654, 1.056, 16.771], [-9.4, 1.332, 19.424], [-4.5, -2.542, 19.484], [-6.939, -0.589, 19.44], [-7.398, -3.691, 19.45], [-9.869, -1.761, 19.422], [-4.02, 0.538, 19.438], [-12.781, -2.942, 19.42], [-10.525, -0.093, 22.108], [-5.602, -3.968, 22.108], [-8.063, -2.031, 22.108], [-2.246, 0.295, 22.108], [-10.972, -3.193, 22.108], [-5.155, -0.868, 22.108], [-7.616, 1.07, 22.108], [-9.406, 1.328, 24.677], [-4.484, -2.547, 24.677], [-6.945, -0.61, 24.677], [-7.392, -3.71, 24.677], [-9.853, -1.772, 24.677], [-4.036, 0.553, 24.677], [-12.762, -2.935, 24.677]]}, "work_of_adhesion_is_capped": "The calculated work to part is larger than the metal's own work of cohesion, so the work of adhesion is the latter. The work to part is the interface's, and a margin of under about 0.1 J/m² doesn't settle which would break first.", "run_times": ["search of a film's placings with PET-MAD (91 atoms): 36 s on 16 vCPUs (AMD EPYC).", "r²SCAN+rVV10 relaxation of a slab, 5 runs (28 to 91 atoms): 50 to 160 s each on 16 vCPUs (AMD EPYC)."]}